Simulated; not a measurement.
{"material": "amorphous Hf₂Nd₂O₇ on 4H-SiC", "family": "amorphous insulators on GaN and silicon carbide", "design": {"channel": "4H-SiC", "host": "Nd", "guest": "Hf", "share": 0.5, "nitrogen": 0}, "what": "one periodic stack of amorphous Hf₂Nd₂O₇ and 4H-SiC(0001), with two interfaces", "formula": "Hf16Nd16C120H24O68Si120", "method": "Quenched from the melt with the learned potential PET-MAD, and partly relaxed in r²SCAN (our DFT code) with the channel's inner planes held. The barriers use this stack's line-up, HSE06 edges for the channel, and dielectric-dependent PBE0 edges for the vibrating glass. The channel is two mirrored halves, whose backs are capped with hydrogen and face each other across a gap.", "check_against_measurements": {"summary": "Barriers for holes were compared with 18 photoemission values from three groups, mostly of simple oxides on GaN. A change of insulator within one group's values was 0.63 eV off, against 1.03 eV for predicting no change, but among the metal oxides alone it was hardly better than predicting no change. Barriers for electrons failed the same check (1.6 eV off, no better than no change), and oxynitrides, the interface's own dipole and the other properties are unchecked.", "properties": {"barrier for holes": {"bar": "missed, with an error in a change of 0.63 eV, where 0.5 was allowed and predicting no change gives 1.03", "least_change_taken_as_resolved": "0.65 eV"}}, "failed": {"barrier for electrons": "an error in a change of 1.63 eV, against a bar of 0.50 and 1.60 for predicting no change"}}, "known_limit": "Against 12 measured cases on GaN and SiC, ten of this method's conduction edges were within about 0.8 eV, as often high as low. MgO's was about 3 eV too low, and that of an oxide of Al and Ti 1.5 eV too high. So a change in the barrier for electrons between insulators was no better than predicting none. Where our DFT code holds a lanthanide's 4f shell in the core, it uses pslibrary's PAW files with an added f projector. That projector was set by agreement with VASP, so a repeat in VASP isn't wholly independent.", "caveats": ["The learned potential treated Nd as La. DFT has Nd with its 4f shell in the core, so the edges leave out any 4f levels.", "By our own rule, a cell is partly crystallised if its cations' strongest Bragg peak is over half a perfect crystal's. Glassy ones have 0.15 to 0.4 of it, and some lie between.", "The hybrid's gaps of these glasses can miss those of real films by about 2 eV either way. Silica's is 9.9 eV against a measured 8.9 (Afanas'ev and Stesmans, 2000), and MgO's barriers on GaN are 2.3 eV for holes and 0.1 for electrons, against a measured 1.2 and 2.8 (Supardan and colleagues, 2019)."], "against_photoemission": "This very pair wasn't compared. In the check's Al₂Hf₂O₇ on 4H-SiC, the insulator's conduction edge over the channel's valence edge is 0.24 eV below one group's measured value, and the barrier for holes is 1.01 eV above one group's measured value. In the check's HfO₂ on 4H-SiC, the insulator's conduction edge over the channel's valence edge is 0.23 eV above one group's measured value, and the barrier for holes is 0.57 eV above one group's measured value. This design may miss by another amount.", "quench_ps": 13.8, "partly_crystallised": false, "strongest_bragg_peak_of_the_cations": 0.412, "barriers_ev": {"electrons": 0.869, "holes": 1.644}, "r2scan_gap_at_one_k_point_ev": 1.008, "largest_force_left_ev_angstrom": 0.782, "structure_from_learned_potential": {"lattice_angstrom": [[9.228, 5.328, 0.0], [-9.228, 5.328, 0.0], [0.0, 0.0, 44.839]], "sites_fractional": [["Si", 0.0016, 0.5, 0.6132], ["Si", 0.1673, 0.8348, 0.612], ["Si", 0.9965, 0.9974, 0.6107], ["Si", 0.1648, 0.331, 0.6115], ["Si", 0.3323, 0.6677, 0.6044], ["Si", 0.3351, 0.1657, 0.6116], ["Si", 0.4991, 0.5009, 0.6119], ["Si", 0.6643, 0.8301, 0.6104], ["Si", 0.4977, 0.9993, 0.6117], ["Si", 0.669, 0.3339, 0.6142], ["Si", 0.8322, 0.665, 0.6134], ["Si", 0.8338, 0.1646, 0.6108], ["C", 0.1641, 0.6669, 0.5967], ["C", 0.3331, 0.0001, 0.5968], ["C", 0.1666, 0.1653, 0.5976], ["C", 0.3313, 0.4978, 0.5966], ["C", 0.5009, 0.835, 0.5962], ["C", 0.5012, 0.3339, 0.5984], ["C", 0.666, 0.6649, 0.5973], ["C", 0.8311, 0.9974, 0.5964], ["C", 0.6663, 0.1662, 0.5982], ["C", 0.8348, 0.4996, 0.5986], ["C", 0.9989, 0.8318, 0.5978], ["C", 0.0004, 0.3334, 0.5975], ["Si", 0.1655, 0.6665, 0.5546], ["Si", 0.3332, 0.0004, 0.5551], ["Si", 0.1666, 0.1663, 0.5553], ["Si", 0.3329, 0.4992, 0.5544], ["Si", 0.5004, 0.8341, 0.5542], ["Si", 0.5008, 0.3335, 0.5558], ["Si", 0.6671, 0.6661, 0.5553], ["Si", 0.833, 0.9995, 0.5548], ["Si", 0.6665, 0.1672, 0.5557], ["Si", 0.8333, 0.4997, 0.5561], ["Si", 0.9995, 0.8328, 0.5556], ["Si", 0.9998, 0.3335, 0.5554], ["C", 0.1667, 0.5, 0.5411], ["C", 0.3333, 0.8333, 0.5411], ["C", 0.1667, 1.0, 0.5411], ["C", 0.3333, 0.3333, 0.5411], ["C", 0.5, 0.6667, 0.5411], ["C", 0.5, 0.1667, 0.5411], ["C", 0.6667, 0.5, 0.5411], ["C", 0.8333, 0.8333, 0.5411], ["C", 0.6667, 1.0, 0.5411], ["C", 0.8333, 0.3333, 0.5411], ["C", 0.0, 0.6667, 0.5411], ["C", 0.0, 0.1667, 0.5411], ["Si", 0.1667, 0.5, 0.4989], ["Si", 0.3333, 0.8333, 0.4989], ["Si", 0.1667, 1.0, 0.4989], ["Si", 0.3333, 0.3333, 0.4989], ["Si", 0.5, 0.6667, 0.4989], ["Si", 0.5, 0.1667, 0.4989], ["Si", 0.6667, 0.5, 0.4989], ["Si", 0.8333, 0.8333, 0.4989], ["Si", 0.6667, 1.0, 0.4989], ["Si", 0.8333, 0.3333, 0.4989], ["Si", 0.0, 0.6667, 0.4989], ["Si", 0.0, 0.1667, 0.4989], ["C", 0.1667, 0.6667, 0.4848], ["C", 0.3333, 0.0, 0.4848], ["C", 0.1667, 0.1667, 0.4848], ["C", 0.3333, 0.5, 0.4848], ["C", 0.5, 0.8333, 0.4848], ["C", 0.5, 0.3333, 0.4848], ["C", 0.6667, 0.6667, 0.4848], ["C", 0.8333, 0.0, 0.4848], ["C", 0.6667, 0.1667, 0.4848], ["C", 0.8333, 0.5, 0.4848], ["C", 0.0, 0.8333, 0.4848], ["C", 0.0, 0.3333, 0.4848], ["Si", 0.1667, 0.6667, 0.4427], ["Si", 0.3333, 0.0, 0.4427], ["Si", 0.1667, 0.1667, 0.4427], ["Si", 0.3333, 0.5, 0.4427], ["Si", 0.5, 0.8333, 0.4427], ["Si", 0.5, 0.3333, 0.4427], ["Si", 0.6667, 0.6667, 0.4427], ["Si", 0.8333, 0.0, 0.4427], ["Si", 0.6667, 0.1667, 0.4427], ["Si", 0.8333, 0.5, 0.4427], ["Si", 0.0, 0.8333, 0.4427], ["Si", 0.0, 0.3333, 0.4427], ["C", 1.0, 0.5, 0.4288], ["C", 0.1667, 0.8333, 0.4288], ["C", 0.0, 0.0, 0.4288], ["C", 0.1667, 0.3333, 0.4288], ["C", 0.3333, 0.6667, 0.4288], ["C", 0.3333, 0.1667, 0.4288], ["C", 0.5, 0.5, 0.4288], ["C", 0.6667, 0.8333, 0.4288], ["C", 0.5, 1.0, 0.4288], ["C", 0.6667, 0.3333, 0.4288], ["C", 0.8333, 0.6667, 0.4288], ["C", 0.8333, 0.1667, 0.4288], ["Si", 1.0, 0.5, 0.3866], ["Si", 0.1667, 0.8333, 0.3866], ["Si", 0.0, 0.0, 0.3866], ["Si", 0.1667, 0.3333, 0.3866], ["Si", 0.3333, 0.6667, 0.3866], ["Si", 0.3333, 0.1667, 0.3866], ["Si", 0.5, 0.5, 0.3866], ["Si", 0.6667, 0.8333, 0.3866], ["Si", 0.5, 1.0, 0.3866], ["Si", 0.6667, 0.3333, 0.3866], ["Si", 0.8333, 0.6667, 0.3866], ["Si", 0.8333, 0.1667, 0.3866], ["C", 0.1667, 0.6667, 0.3725], ["C", 0.3333, 0.0, 0.3725], ["C", 0.1667, 0.1667, 0.3725], ["C", 0.3333, 0.5, 0.3725], ["C", 0.5, 0.8333, 0.3725], ["C", 0.5, 0.3333, 0.3725], ["C", 0.6667, 0.6667, 0.3725], ["C", 0.8333, 0.0, 0.3725], ["C", 0.6667, 0.1667, 0.3725], ["C", 0.8333, 0.5, 0.3725], ["C", 0.0, 0.8333, 0.3725], ["C", 0.0, 0.3333, 0.3725], ["H", 0.1667, 0.6667, 0.3486], ["H", 0.3333, 0.0, 0.3486], ["H", 0.1667, 0.1667, 0.3486], ["H", 0.3333, 0.5, 0.3486], ["H", 0.5, 0.8333, 0.3486], ["H", 0.5, 0.3333, 0.3486], ["H", 0.6667, 0.6667, 0.3486], ["H", 0.8333, 0.0, 0.3486], ["H", 0.6667, 0.1667, 0.3486], ["H", 0.8333, 0.5, 0.3486], ["H", 0.0, 0.8333, 0.3486], ["H", 0.0, 0.3333, 0.3486], ["Si", 0.9998, 0.5029, 0.9984], ["Si", 0.167, 0.8385, 0.9995], ["Si", 0.9987, 0.006, 0.0004], ["Si", 0.1652, 0.3361, 0.9982], ["Si", 0.3352, 0.6671, 0.998], ["Si", 0.331, 0.1697, 0.0002], ["Si", 0.5061, 0.5038, 0.9984], ["Si", 0.6682, 0.8375, 0.9989], ["Si", 0.5022, 0.0008, 0.9998], ["Si", 0.6628, 0.3304, 0.0006], ["Si", 0.8389, 0.6811, 0.001], ["Si", 0.8327, 0.1699, 0.001], ["C", 0.1672, 0.6688, 0.0124], ["C", 0.3358, 0.0036, 0.0131], ["C", 0.1669, 0.1719, 0.0137], ["C", 0.335, 0.5007, 0.0122], ["C", 0.4997, 0.834, 0.0131], ["C", 0.4992, 0.3349, 0.0139], ["C", 0.6675, 0.6716, 0.0137], ["C", 0.8316, 0.003, 0.0144], ["C", 0.6659, 0.167, 0.0146], ["C", 0.8323, 0.5036, 0.0122], ["C", 0.0051, 0.8419, 0.015], ["C", 0.0003, 0.3373, 0.0133], ["Si", 0.1667, 0.6668, 0.0554], ["Si", 0.3338, 0.0005, 0.0559], ["Si", 0.1669, 0.168, 0.056], ["Si", 0.3336, 0.4999, 0.0553], ["Si", 0.4998, 0.8332, 0.0557], ["Si", 0.4996, 0.3337, 0.0561], ["Si", 0.6664, 0.6676, 0.0559], ["Si", 0.8327, 0.0001, 0.0563], ["Si", 0.6663, 0.1663, 0.0566], ["Si", 0.8334, 0.5006, 0.0556], ["Si", 0.0011, 0.8349, 0.0565], ["Si", 0.0005, 0.3343, 0.0559], ["C", 0.1667, 0.5, 0.0701], ["C", 0.3333, 0.8333, 0.0701], ["C", 0.1667, 1.0, 0.0701], ["C", 0.3333, 0.3333, 0.0701], ["C", 0.5, 0.6667, 0.0701], ["C", 0.5, 0.1667, 0.0701], ["C", 0.6667, 0.5, 0.0701], ["C", 0.8333, 0.8333, 0.0701], ["C", 0.6667, 1.0, 0.0701], ["C", 0.8333, 0.3333, 0.0701], ["C", 0.0, 0.6667, 0.0701], ["C", 0.0, 0.1667, 0.0701], ["Si", 0.1667, 0.5, 0.1123], ["Si", 0.3333, 0.8333, 0.1123], ["Si", 0.1667, 1.0, 0.1123], ["Si", 0.3333, 0.3333, 0.1123], ["Si", 0.5, 0.6667, 0.1123], ["Si", 0.5, 0.1667, 0.1123], ["Si", 0.6667, 0.5, 0.1123], ["Si", 0.8333, 0.8333, 0.1123], ["Si", 0.6667, 1.0, 0.1123], ["Si", 0.8333, 0.3333, 0.1123], ["Si", 0.0, 0.6667, 0.1123], ["Si", 0.0, 0.1667, 0.1123], ["C", 0.1667, 0.6667, 0.1264], ["C", 0.3333, 0.0, 0.1264], ["C", 0.1667, 0.1667, 0.1264], ["C", 0.3333, 0.5, 0.1264], ["C", 0.5, 0.8333, 0.1264], ["C", 0.5, 0.3333, 0.1264], ["C", 0.6667, 0.6667, 0.1264], ["C", 0.8333, 0.0, 0.1264], ["C", 0.6667, 0.1667, 0.1264], ["C", 0.8333, 0.5, 0.1264], ["C", 0.0, 0.8333, 0.1264], ["C", 0.0, 0.3333, 0.1264], ["Si", 0.1667, 0.6667, 0.1685], ["Si", 0.3333, 0.0, 0.1685], ["Si", 0.1667, 0.1667, 0.1685], ["Si", 0.3333, 0.5, 0.1685], ["Si", 0.5, 0.8333, 0.1685], ["Si", 0.5, 0.3333, 0.1685], ["Si", 0.6667, 0.6667, 0.1685], ["Si", 0.8333, 0.0, 0.1685], ["Si", 0.6667, 0.1667, 0.1685], ["Si", 0.8333, 0.5, 0.1685], ["Si", 0.0, 0.8333, 0.1685], ["Si", 0.0, 0.3333, 0.1685], ["C", 1.0, 0.5, 0.1824], ["C", 0.1667, 0.8333, 0.1824], ["C", 0.0, 0.0, 0.1824], ["C", 0.1667, 0.3333, 0.1824], ["C", 0.3333, 0.6667, 0.1824], ["C", 0.3333, 0.1667, 0.1824], ["C", 0.5, 0.5, 0.1824], ["C", 0.6667, 0.8333, 0.1824], ["C", 0.5, 1.0, 0.1824], ["C", 0.6667, 0.3333, 0.1824], ["C", 0.8333, 0.6667, 0.1824], ["C", 0.8333, 0.1667, 0.1824], ["Si", 1.0, 0.5, 0.2246], ["Si", 0.1667, 0.8333, 0.2246], ["Si", 0.0, 0.0, 0.2246], ["Si", 0.1667, 0.3333, 0.2246], ["Si", 0.3333, 0.6667, 0.2246], ["Si", 0.3333, 0.1667, 0.2246], ["Si", 0.5, 0.5, 0.2246], ["Si", 0.6667, 0.8333, 0.2246], ["Si", 0.5, 1.0, 0.2246], ["Si", 0.6667, 0.3333, 0.2246], ["Si", 0.8333, 0.6667, 0.2246], ["Si", 0.8333, 0.1667, 0.2246], ["C", 0.1667, 0.6667, 0.2387], ["C", 0.3333, 0.0, 0.2387], ["C", 0.1667, 0.1667, 0.2387], ["C", 0.3333, 0.5, 0.2387], ["C", 0.5, 0.8333, 0.2387], ["C", 0.5, 0.3333, 0.2387], ["C", 0.6667, 0.6667, 0.2387], ["C", 0.8333, 0.0, 0.2387], ["C", 0.6667, 0.1667, 0.2387], ["C", 0.8333, 0.5, 0.2387], ["C", 0.0, 0.8333, 0.2387], ["C", 0.0, 0.3333, 0.2387], ["H", 0.1667, 0.6667, 0.2625], ["H", 0.3333, 0.0, 0.2625], ["H", 0.1667, 0.1667, 0.2625], ["H", 0.3333, 0.5, 0.2625], ["H", 0.5, 0.8333, 0.2625], ["H", 0.5, 0.3333, 0.2625], ["H", 0.6667, 0.6667, 0.2625], ["H", 0.8333, 0.0, 0.2625], ["H", 0.6667, 0.1667, 0.2625], ["H", 0.8333, 0.5, 0.2625], ["H", 0.0, 0.8333, 0.2625], ["H", 0.0, 0.3333, 0.2625], ["O", 0.8298, 0.6661, 0.6493], ["O", 0.9936, 0.0188, 0.9648], ["O", 0.1735, 0.8323, 0.6477], ["Nd", 0.0433, 0.5091, 0.8618], ["Nd", 0.249, 0.1875, 0.8513], ["O", 0.4952, 0.856, 0.7439], ["O", 0.2815, 0.7883, 0.6986], ["O", 0.1509, 0.4683, 0.9062], ["O", 0.3378, 0.6642, 0.9615], ["O", 0.5514, 0.6478, 0.803], ["O", 0.5887, 0.99, 0.835], ["O", 0.5922, 0.8905, 0.8959], ["O", 0.517, 0.009, 0.9618], ["Hf", 0.4701, 0.9626, 0.8746], ["O", 0.8596, 0.8283, 0.7674], ["O", 0.1515, 0.3369, 0.9609], ["O", 0.1626, 0.9864, 0.692], ["O", 0.3067, 0.2903, 0.7048], ["Nd", 0.0968, 0.9881, 0.9262], ["Nd", 0.9743, 0.7405, 0.6915], ["O", 0.8017, 0.0612, 0.7581], ["Nd", 0.913, 0.3261, 0.688], ["O", 0.5092, 0.1681, 0.8549], ["O", 0.8427, 0.1576, 0.6469], ["O", 0.2551, 0.0821, 0.8079], ["Hf", 0.475, 0.1549, 0.9368], ["O", 0.3084, 0.766, 0.8638], ["O", 0.8814, 0.1219, 0.9107], ["Hf", 0.6045, 0.5468, 0.8338], ["O", 0.7481, 0.7567, 0.8494], ["O", 0.4621, 0.0992, 0.715], ["Hf", 0.6495, 0.2058, 0.8164], ["Hf", 0.6807, 0.3152, 0.8813], ["Hf", 0.9184, 0.7431, 0.8666], ["O", 0.1463, 0.4772, 0.8193], ["O", 0.0066, 0.6891, 0.8351], ["O", 0.8466, 0.3138, 0.7924], ["O", 0.0083, 0.1631, 0.8277], ["O", 0.9869, 0.0021, 0.6474], ["O", 0.3055, 0.5833, 0.7639], ["O", 0.6408, 0.3981, 0.8114], ["Nd", 0.3263, 0.6082, 0.6715], ["O", 0.8544, 0.7114, 0.9654], ["O", 0.4805, 0.9845, 0.6475], ["Hf", 0.6323, 0.0735, 0.7386], ["O", 0.5408, 0.3337, 0.9115], ["O", 0.8056, 0.2832, 0.8508], ["Hf", 0.8002, 0.9759, 0.6747], ["O", 0.7423, 0.5252, 0.8708], ["Hf", 0.2853, 0.4235, 0.7357], ["Nd", 0.2186, 0.7223, 0.9281], ["O", 0.7029, 0.0553, 0.6978], ["O", 0.4567, 0.5884, 0.7082], ["O", 0.0154, 0.9594, 0.871], ["Nd", 0.6152, 0.7065, 0.7503], ["O", 0.1693, 0.847, 0.9629], ["O", 0.327, 0.1669, 0.9628], ["O", 0.4853, 0.5088, 0.6476], ["O", 0.1738, 0.3316, 0.6481], ["Nd", 0.5666, 0.4224, 0.6868], ["O", 0.1632, 0.4869, 0.7096], ["O", 0.5606, 0.1378, 0.7762], ["O", 0.1126, 0.2613, 0.7603], ["O", 0.6482, 0.3102, 0.964], ["O", 0.4633, 0.4242, 0.7537], ["O", 0.3318, 0.1581, 0.6486], ["Nd", 0.8157, 0.0075, 0.8593], ["O", 0.2292, 0.2119, 0.903], ["O", 0.0217, 0.5055, 0.6492], ["O", 0.9946, 0.1438, 0.6994], ["Hf", 0.1644, 0.1615, 0.6752], ["O", 0.9982, 0.7151, 0.9049], ["Nd", 0.3665, 0.1735, 0.7606], ["Hf", 0.2598, 0.7209, 0.7427], ["O", 0.62, 0.1328, 0.9079], ["O", 0.672, 0.8538, 0.9622], ["Hf", 0.9493, 0.0155, 0.7418], ["Hf", 0.3452, 0.9818, 0.6796], ["Nd", 0.8041, 0.4796, 0.7594], ["O", 0.6541, 0.831, 0.6466], ["O", 0.8331, 0.867, 0.7081], ["Hf", 0.9841, 0.325, 0.9329], ["O", 0.8278, 0.1763, 0.9638], ["O", 0.8685, 0.3941, 0.9066], ["O", 0.9945, 0.4961, 0.9607], ["O", 0.766, 0.3045, 0.7279], ["Hf", 0.0216, 0.2965, 0.7966], ["Nd", 0.3557, 0.4292, 0.9234], ["Nd", 0.075, 0.8522, 0.7909], ["O", 0.0414, 0.6595, 0.7437], ["Hf", 0.6893, 0.004, 0.9343], ["O", 0.3373, 0.9831, 0.9084], ["Nd", 0.7751, 0.5318, 0.936], ["Nd", 0.3764, 0.7148, 0.8131], ["O", 0.6718, 0.3373, 0.6503], ["O", 0.5235, 0.503, 0.9621], ["O", 0.13, 0.0093, 0.7507], ["O", 0.2719, 0.815, 0.7819], ["O", 0.4226, 0.441, 0.8544], ["O", 0.751, 0.5706, 0.7176]]}, "structure_after_r2scan": {"lattice_angstrom": [[9.228, 5.328, 0.0], [-9.228, 5.328, 0.0], [0.0, 0.0, 44.839]], "sites_fractional": [["Si", 0.9945, 0.4959, 0.6138], ["Si", 0.164, 0.8322, 0.6125], ["Si", 0.9943, 0.9936, 0.6107], ["Si", 0.1587, 0.3256, 0.6124], ["Si", 0.3275, 0.6631, 0.6021], ["Si", 0.3326, 0.162, 0.6115], ["Si", 0.4969, 0.499, 0.612], ["Si", 0.6641, 0.8263, 0.6103], ["Si", 0.4935, 0.9945, 0.6123], ["Si", 0.6637, 0.3301, 0.6137], ["Si", 0.8278, 0.6605, 0.6133], ["Si", 0.829, 0.1609, 0.6135], ["C", 0.1606, 0.6635, 0.5976], ["C", 0.3306, 0.9963, 0.5971], ["C", 0.1642, 0.1626, 0.5978], ["C", 0.3271, 0.4944, 0.5976], ["C", 0.4977, 0.8302, 0.5969], ["C", 0.4971, 0.3318, 0.5983], ["C", 0.6633, 0.6616, 0.5971], ["C", 0.829, 0.996, 0.5972], ["C", 0.6628, 0.1617, 0.5991], ["C", 0.8304, 0.4963, 0.5983], ["C", 0.996, 0.828, 0.598], ["C", 0.9951, 0.3296, 0.5987], ["Si", 0.1645, 0.666, 0.5544], ["Si", 0.3327, 0.0001, 0.5553], ["Si", 0.166, 0.1657, 0.5555], ["Si", 0.3322, 0.4983, 0.5542], ["Si", 0.5003, 0.8338, 0.5541], ["Si", 0.5003, 0.3332, 0.5558], ["Si", 0.667, 0.6654, 0.5553], ["Si", 0.8328, 0.9995, 0.5553], ["Si", 0.6661, 0.1663, 0.5562], ["Si", 0.8325, 0.4988, 0.5561], ["Si", 0.9992, 0.8324, 0.5557], ["Si", 0.9981, 0.332, 0.556], ["C", 0.1667, 0.5, 0.5411], ["C", 0.3333, 0.8333, 0.5411], ["C", 0.1667, 1.0, 0.5411], ["C", 0.3333, 0.3333, 0.5411], ["C", 0.5, 0.6667, 0.5411], ["C", 0.5, 0.1667, 0.5411], ["C", 0.6667, 0.5, 0.5411], ["C", 0.8333, 0.8333, 0.5411], ["C", 0.6667, 1.0, 0.5411], ["C", 0.8333, 0.3333, 0.5411], ["C", 0.0, 0.6667, 0.5411], ["C", 0.0, 0.1667, 0.5411], ["Si", 0.1667, 0.5, 0.4989], ["Si", 0.3333, 0.8333, 0.4989], ["Si", 0.1667, 1.0, 0.4989], ["Si", 0.3333, 0.3333, 0.4989], ["Si", 0.5, 0.6667, 0.4989], ["Si", 0.5, 0.1667, 0.4989], ["Si", 0.6667, 0.5, 0.4989], ["Si", 0.8333, 0.8333, 0.4989], ["Si", 0.6667, 1.0, 0.4989], ["Si", 0.8333, 0.3333, 0.4989], ["Si", 0.0, 0.6667, 0.4989], ["Si", 0.0, 0.1667, 0.4989], ["C", 0.1667, 0.6667, 0.4848], ["C", 0.3333, 0.0, 0.4848], ["C", 0.1667, 0.1667, 0.4848], ["C", 0.3333, 0.5, 0.4848], ["C", 0.5, 0.8333, 0.4848], ["C", 0.5, 0.3333, 0.4848], ["C", 0.6667, 0.6667, 0.4848], ["C", 0.8333, 0.0, 0.4848], ["C", 0.6667, 0.1667, 0.4848], ["C", 0.8333, 0.5, 0.4848], ["C", 0.0, 0.8333, 0.4848], ["C", 0.0, 0.3333, 0.4848], ["Si", 0.1667, 0.6667, 0.4427], ["Si", 0.3333, 0.0, 0.4427], ["Si", 0.1667, 0.1667, 0.4427], ["Si", 0.3333, 0.5, 0.4427], ["Si", 0.5, 0.8333, 0.4427], ["Si", 0.5, 0.3333, 0.4427], ["Si", 0.6667, 0.6667, 0.4427], ["Si", 0.8333, 0.0, 0.4427], ["Si", 0.6667, 0.1667, 0.4427], ["Si", 0.8333, 0.5, 0.4427], ["Si", 0.0, 0.8333, 0.4427], ["Si", 0.0, 0.3333, 0.4427], ["C", 1.0, 0.5, 0.4288], ["C", 0.1667, 0.8333, 0.4288], ["C", 0.0, 0.0, 0.4288], ["C", 0.1667, 0.3333, 0.4288], ["C", 0.3333, 0.6667, 0.4288], ["C", 0.3333, 0.1667, 0.4288], ["C", 0.5, 0.5, 0.4288], ["C", 0.6667, 0.8333, 0.4288], ["C", 0.5, 1.0, 0.4288], ["C", 0.6667, 0.3333, 0.4288], ["C", 0.8333, 0.6667, 0.4288], ["C", 0.8333, 0.1667, 0.4288], ["Si", 1.0, 0.5, 0.3866], ["Si", 0.1667, 0.8333, 0.3866], ["Si", 0.0, 0.0, 0.3866], ["Si", 0.1667, 0.3333, 0.3866], ["Si", 0.3333, 0.6667, 0.3866], ["Si", 0.3333, 0.1667, 0.3866], ["Si", 0.5, 0.5, 0.3866], ["Si", 0.6667, 0.8333, 0.3866], ["Si", 0.5, 1.0, 0.3866], ["Si", 0.6667, 0.3333, 0.3866], ["Si", 0.8333, 0.6667, 0.3866], ["Si", 0.8333, 0.1667, 0.3866], ["C", 0.1667, 0.6667, 0.3725], ["C", 0.3333, 0.0, 0.3725], ["C", 0.1667, 0.1667, 0.3725], ["C", 0.3333, 0.5, 0.3725], ["C", 0.5, 0.8333, 0.3725], ["C", 0.5, 0.3333, 0.3725], ["C", 0.6667, 0.6667, 0.3725], ["C", 0.8333, 0.0, 0.3725], ["C", 0.6667, 0.1667, 0.3725], ["C", 0.8333, 0.5, 0.3725], ["C", 0.0, 0.8333, 0.3725], ["C", 0.0, 0.3333, 0.3725], ["H", 0.1667, 0.6667, 0.3486], ["H", 0.3333, 0.0, 0.3486], ["H", 0.1667, 0.1667, 0.3486], ["H", 0.3333, 0.5, 0.3486], ["H", 0.5, 0.8333, 0.3486], ["H", 0.5, 0.3333, 0.3486], ["H", 0.6667, 0.6667, 0.3486], ["H", 0.8333, 0.0, 0.3486], ["H", 0.6667, 0.1667, 0.3486], ["H", 0.8333, 0.5, 0.3486], ["H", 0.0, 0.8333, 0.3486], ["H", 0.0, 0.3333, 0.3486], ["Si", 0.0012, 0.5026, 0.9988], ["Si", 0.1683, 0.8372, 0.9996], ["Si", 0.0008, 0.0053, 0.9998], ["Si", 0.1683, 0.3354, 0.9989], ["Si", 0.3366, 0.6674, 0.9987], ["Si", 0.3339, 0.1684, 0.0002], ["Si", 0.5061, 0.5037, 0.999], ["Si", 0.6692, 0.839, 0.9987], ["Si", 0.5039, 0.0022, 0.9987], ["Si", 0.6626, 0.3294, 0.0], ["Si", 0.8385, 0.6801, 0.0003], ["Si", 0.8351, 0.1705, 0.0007], ["C", 0.168, 0.6684, 0.0127], ["C", 0.337, 0.0024, 0.0132], ["C", 0.1689, 0.1707, 0.0136], ["C", 0.3359, 0.5009, 0.0128], ["C", 0.501, 0.8354, 0.013], ["C", 0.5004, 0.3347, 0.0141], ["C", 0.6684, 0.6723, 0.0136], ["C", 0.8341, 0.0037, 0.014], ["C", 0.6678, 0.1672, 0.0142], ["C", 0.8329, 0.5029, 0.0119], ["C", 0.0053, 0.8405, 0.0146], ["C", 0.0025, 0.3371, 0.0133], ["Si", 0.1667, 0.6667, 0.0555], ["Si", 0.3342, 0.0002, 0.0557], ["Si", 0.1672, 0.1676, 0.0559], ["Si", 0.3338, 0.4998, 0.0554], ["Si", 0.5002, 0.8337, 0.0555], ["Si", 0.4998, 0.3335, 0.056], ["Si", 0.6666, 0.6679, 0.0557], ["Si", 0.8331, 0.0002, 0.056], ["Si", 0.6664, 0.1661, 0.0562], ["Si", 0.8331, 0.5004, 0.0553], ["Si", 0.0011, 0.8348, 0.0562], ["Si", 0.0007, 0.3341, 0.0558], ["C", 0.1667, 0.5, 0.0701], ["C", 0.3333, 0.8333, 0.0701], ["C", 0.1667, 1.0, 0.0701], ["C", 0.3333, 0.3333, 0.0701], ["C", 0.5, 0.6667, 0.0701], ["C", 0.5, 0.1667, 0.0701], ["C", 0.6667, 0.5, 0.0701], ["C", 0.8333, 0.8333, 0.0701], ["C", 0.6667, 1.0, 0.0701], ["C", 0.8333, 0.3333, 0.0701], ["C", 0.0, 0.6667, 0.0701], ["C", 0.0, 0.1667, 0.0701], ["Si", 0.1667, 0.5, 0.1123], ["Si", 0.3333, 0.8333, 0.1123], ["Si", 0.1667, 1.0, 0.1123], ["Si", 0.3333, 0.3333, 0.1123], ["Si", 0.5, 0.6667, 0.1123], ["Si", 0.5, 0.1667, 0.1123], ["Si", 0.6667, 0.5, 0.1123], ["Si", 0.8333, 0.8333, 0.1123], ["Si", 0.6667, 1.0, 0.1123], ["Si", 0.8333, 0.3333, 0.1123], ["Si", 0.0, 0.6667, 0.1123], ["Si", 0.0, 0.1667, 0.1123], ["C", 0.1667, 0.6667, 0.1264], ["C", 0.3333, 0.0, 0.1264], ["C", 0.1667, 0.1667, 0.1264], ["C", 0.3333, 0.5, 0.1264], ["C", 0.5, 0.8333, 0.1264], ["C", 0.5, 0.3333, 0.1264], ["C", 0.6667, 0.6667, 0.1264], ["C", 0.8333, 0.0, 0.1264], ["C", 0.6667, 0.1667, 0.1264], ["C", 0.8333, 0.5, 0.1264], ["C", 0.0, 0.8333, 0.1264], ["C", 0.0, 0.3333, 0.1264], ["Si", 0.1667, 0.6667, 0.1685], ["Si", 0.3333, 0.0, 0.1685], ["Si", 0.1667, 0.1667, 0.1685], ["Si", 0.3333, 0.5, 0.1685], ["Si", 0.5, 0.8333, 0.1685], ["Si", 0.5, 0.3333, 0.1685], ["Si", 0.6667, 0.6667, 0.1685], ["Si", 0.8333, 0.0, 0.1685], ["Si", 0.6667, 0.1667, 0.1685], ["Si", 0.8333, 0.5, 0.1685], ["Si", 0.0, 0.8333, 0.1685], ["Si", 0.0, 0.3333, 0.1685], ["C", 1.0, 0.5, 0.1824], ["C", 0.1667, 0.8333, 0.1824], ["C", 0.0, 0.0, 0.1824], ["C", 0.1667, 0.3333, 0.1824], ["C", 0.3333, 0.6667, 0.1824], ["C", 0.3333, 0.1667, 0.1824], ["C", 0.5, 0.5, 0.1824], ["C", 0.6667, 0.8333, 0.1824], ["C", 0.5, 1.0, 0.1824], ["C", 0.6667, 0.3333, 0.1824], ["C", 0.8333, 0.6667, 0.1824], ["C", 0.8333, 0.1667, 0.1824], ["Si", 1.0, 0.5, 0.2246], ["Si", 0.1667, 0.8333, 0.2246], ["Si", 0.0, 0.0, 0.2246], ["Si", 0.1667, 0.3333, 0.2246], ["Si", 0.3333, 0.6667, 0.2246], ["Si", 0.3333, 0.1667, 0.2246], ["Si", 0.5, 0.5, 0.2246], ["Si", 0.6667, 0.8333, 0.2246], ["Si", 0.5, 1.0, 0.2246], ["Si", 0.6667, 0.3333, 0.2246], ["Si", 0.8333, 0.6667, 0.2246], ["Si", 0.8333, 0.1667, 0.2246], ["C", 0.1667, 0.6667, 0.2387], ["C", 0.3333, 0.0, 0.2387], ["C", 0.1667, 0.1667, 0.2387], ["C", 0.3333, 0.5, 0.2387], ["C", 0.5, 0.8333, 0.2387], ["C", 0.5, 0.3333, 0.2387], ["C", 0.6667, 0.6667, 0.2387], ["C", 0.8333, 0.0, 0.2387], ["C", 0.6667, 0.1667, 0.2387], ["C", 0.8333, 0.5, 0.2387], ["C", 0.0, 0.8333, 0.2387], ["C", 0.0, 0.3333, 0.2387], ["H", 0.1667, 0.6667, 0.2625], ["H", 0.3333, 0.0, 0.2625], ["H", 0.1667, 0.1667, 0.2625], ["H", 0.3333, 0.5, 0.2625], ["H", 0.5, 0.8333, 0.2625], ["H", 0.5, 0.3333, 0.2625], ["H", 0.6667, 0.6667, 0.2625], ["H", 0.8333, 0.0, 0.2625], ["H", 0.6667, 0.1667, 0.2625], ["H", 0.8333, 0.5, 0.2625], ["H", 0.0, 0.8333, 0.2625], ["H", 0.0, 0.3333, 0.2625], ["O", 0.8171, 0.6559, 0.6494], ["O", 0.0006, 0.0181, 0.9641], ["O", 0.1675, 0.8281, 0.6484], ["Nd", 0.0731, 0.5182, 0.8614], ["Nd", 0.2701, 0.1795, 0.8519], ["O", 0.4783, 0.8178, 0.7536], ["O", 0.2896, 0.7805, 0.6993], ["O", 0.173, 0.4725, 0.907], ["O", 0.3384, 0.6638, 0.9624], ["O", 0.5646, 0.6428, 0.7989], ["O", 0.6412, 0.0116, 0.8338], ["O", 0.6235, 0.9023, 0.8938], ["O", 0.5195, 0.0138, 0.9608], ["Hf", 0.4975, 0.9636, 0.8714], ["O", 0.8875, 0.8257, 0.7691], ["O", 0.1602, 0.3359, 0.9612], ["O", 0.1594, 0.9777, 0.6933], ["O", 0.3214, 0.2844, 0.7015], ["Nd", 0.1049, 0.9725, 0.9278], ["Nd", 0.9715, 0.7202, 0.6887], ["O", 0.7898, 0.0027, 0.7528], ["Nd", 0.975, 0.3514, 0.6884], ["O", 0.5399, 0.1731, 0.8525], ["O", 0.8348, 0.1498, 0.6503], ["O", 0.2753, 0.0603, 0.8105], ["Hf", 0.4737, 0.1579, 0.9327], ["O", 0.3468, 0.7759, 0.8557], ["O", 0.8988, 0.1323, 0.9099], ["Hf", 0.629, 0.5466, 0.8292], ["O", 0.7733, 0.7648, 0.8458], ["O", 0.4633, 0.077, 0.7168], ["Hf", 0.6953, 0.2156, 0.815], ["Hf", 0.7016, 0.3233, 0.8799], ["Hf", 0.9287, 0.7428, 0.8682], ["O", 0.1865, 0.4897, 0.8228], ["O", 0.0354, 0.6987, 0.8395], ["O", 0.8927, 0.3078, 0.7901], ["O", 0.0557, 0.1828, 0.8278], ["O", 0.987, 0.9952, 0.6474], ["O", 0.2549, 0.5161, 0.7658], ["O", 0.6866, 0.4102, 0.8079], ["Nd", 0.4127, 0.6627, 0.6757], ["O", 0.8517, 0.7075, 0.9647], ["O", 0.4731, 0.968, 0.6482], ["Hf", 0.6286, 0.0374, 0.7368], ["O", 0.571, 0.352, 0.911], ["O", 0.8424, 0.3077, 0.8499], ["Hf", 0.8046, 0.9671, 0.6759], ["O", 0.7553, 0.5309, 0.8693], ["Hf", 0.3163, 0.4088, 0.7353], ["Nd", 0.2285, 0.7221, 0.9288], ["O", 0.6368, 0.9342, 0.6996], ["O", 0.4939, 0.5859, 0.7121], ["O", 0.0289, 0.9618, 0.8744], ["Nd", 0.6564, 0.7356, 0.7504], ["O", 0.1725, 0.8426, 0.9629], ["O", 0.3344, 0.1643, 0.963], ["O", 0.4807, 0.5107, 0.6479], ["O", 0.1607, 0.318, 0.6489], ["Nd", 0.5739, 0.4227, 0.6841], ["O", 0.2171, 0.4965, 0.7064], ["O", 0.5988, 0.1461, 0.7742], ["O", 0.1289, 0.2307, 0.758], ["O", 0.6471, 0.3096, 0.9635], ["O", 0.4692, 0.386, 0.7549], ["O", 0.3298, 0.1493, 0.6484], ["Nd", 0.8472, 0.0187, 0.8593], ["O", 0.2878, 0.1866, 0.9059], ["O", 0.0042, 0.5056, 0.65], ["O", 0.9959, 0.1375, 0.6995], ["Hf", 0.1659, 0.1522, 0.6743], ["O", 0.0067, 0.7176, 0.9074], ["Nd", 0.3802, 0.1465, 0.763], ["Hf", 0.232, 0.6648, 0.739], ["O", 0.6341, 0.1418, 0.9075], ["O", 0.6745, 0.862, 0.9622], ["Hf", 0.9809, 0.0066, 0.7411], ["Hf", 0.3412, 0.9722, 0.6807], ["Nd", 0.7962, 0.4236, 0.7523], ["O", 0.6558, 0.8227, 0.6467], ["O", 0.8584, 0.8579, 0.7071], ["Hf", 0.9952, 0.3293, 0.9326], ["O", 0.8364, 0.1812, 0.9633], ["O", 0.8886, 0.4036, 0.9059], ["O", 0.9977, 0.4961, 0.961], ["O", 0.7802, 0.2478, 0.7218], ["Hf", 0.0825, 0.3215, 0.7949], ["Nd", 0.3564, 0.4088, 0.9268], ["Nd", 0.0843, 0.8454, 0.7951], ["O", 0.0209, 0.5703, 0.728], ["Hf", 0.6988, 0.013, 0.9337], ["O", 0.3557, 0.961, 0.9066], ["Nd", 0.7922, 0.5231, 0.937], ["Nd", 0.3864, 0.7102, 0.8062], ["O", 0.6577, 0.3294, 0.6494], ["O", 0.5184, 0.501, 0.9628], ["O", 0.1508, 0.9833, 0.7519], ["O", 0.2137, 0.7462, 0.7777], ["O", 0.4461, 0.4199, 0.8479], ["O", 0.7574, 0.5473, 0.7159]]}, "definitions": "The barrier for holes is the channel's valence edge less the insulator's, and that for electrons is the insulator's conduction edge less the channel's. By our own rule, the glass's valence edge passes over one filled level for every 20 anions, which in oxides usually puts it 0.2 to 0.7 eV under the highest, and with nitrogen can put it further. Its conduction edge passes over up to as many empty levels that are spread over fewer than ten atoms.", "run_times": ["r²SCAN and HSE06 on the channel's crystal in our DFT code (8 atoms): 8 s on 16 vCPUs (Intel Xeon).", "melt, quench and vibrations of the glass with PET-MAD, 6 runs (99 atoms): 936 to 2,551 s each on 4 vCPUs (AMD EPYC, Intel Xeon).", "r²SCAN relaxation of the glass in our DFT code, 6 runs (99 atoms): 188 to 785 s each on 16 vCPUs (AMD EPYC, Intel Xeon).", "levels of the glass in our DFT code, once with HSE06 and twice with dielectric-dependent PBE0, 6 runs (99 atoms): 411 to 823 s each on 16 vCPUs (AMD EPYC, Intel Xeon).", "melt and quench of the insulator on the channel with PET-MAD, 10 runs (268 atoms): 1,290 to 2,405 s each on 16 vCPUs (AMD EPYC).", "r²SCAN relaxation of the stack in our DFT code, 10 runs (364 atoms): 266 to 1,023 s each on 16 vCPUs (AMD EPYC, Intel Xeon)."]}